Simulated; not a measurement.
{"molecule": "Rh(CO)2(NO)", "what": "How dicarbonyl(nitrosyl)rhodium ionises, takes up an electron and breaks into ions, in the gas", "formula": "C2NO3Rh", "ligands": {"CO": "carbonyl", "NO": "nitrosyl"}, "about": "Each species is calculated as one molecule in vacuum, in its lowest form found. Molecules are chosen to fill series, and some have never been made.", "series": ["The ions of M(CO)2(NO), in the gas", "The ions of Rh(CO)ₙ(NO), in the gas", "Ions by the loss of CO from M(CO)2(NO), in the gas", "Ions by the loss of CO from Rh(CO)ₙ(NO), in the gas", "Ions by the loss of NO from M(CO)2(NO), in the gas", "Ions by the loss of NO from Rh(CO)ₙ(NO), in the gas"], "method": {"program": "PySCF 2.15.1, with density fitting. Our own code converges most of its orbitals, by direct minimisation, moves the atoms, and does some of its sums in a faster order.", "structures": "Relaxed in ωB97X-D3(BJ) and def2-TZVP (def2-SVP on C and H past 12 atoms), with core potentials beyond Kr, and with diffuse s and p functions for an anion. Differences of its forces gave the harmonic vibrations. Hirshfeld's charges and spins rest on spherical, spin-restricted Hartree–Fock atoms in their ground configurations, with fractional fillings.", "search": "A neutral's shapes, conformers and spins were searched with the learned potential OrbMol-v2, and then with DFT. Each ion was relaxed in its likely spins, first in def2-SVP, from the neutral's structure, from forms that the potential proposed and, with up to 8 atoms, from stretched and bent ones. It's the lowest form that any start reached, even if its bonds changed. Other isomers weren't searched for, and may lie lower.", "energies": "Differences of single points on those structures, with all electrons and scalar relativity (X2C), in x2c-TZVPPall with diffuse s, p and d functions (on H, x2c-TZVPall with a diffuse s). Each electronic state is the lowest found in ωB97X-D3(BJ), and the other methods start from it. Open shells are unrestricted, and so is a singlet where that was found to lower it. The main method is ωB97M-V, whose VV10 term is added after convergence, and B2GP-PLYP is a double hybrid. Each species has the spin that is lowest in ωB97M-V, unless all three other functionals put another lower. PBE0, and r²SCAN more so, tend to spread a hole or an extra electron too widely, which makes such ions too stable. An anion counts only if it holds its electron, in ωB97M-V and at its own structure, since the energy of one that doesn't depends on the basis.", "CCSD(T)": "On BHandHLYP's determinant of the same state, in x2c-QZVPPall with diffuse s to f functions (on H, x2c-TZVPPall with diffuse s and p). The empty orbitals are cut to the natural ones with fillings over about 10⁻⁴, and MP2 adds the rest. The valence is correlated, with the outer core of groups 1 to 12 and the filled d shell of groups 13 and 14. It isn't extrapolated to a complete basis.", "shared_terms": "Every method's value includes the same spin–orbit shift, from two-component X2C with Boettger's screening, in a split-valence basis, with 30% exact and 70% non-collinear Slater exchange, whose spin part is scaled where a transition metal's spin would otherwise change. In tests that scaling itself lowered a state by up to 0.14 eV (2% of an ionisation energy), and which states had it isn't recorded. The shift can also miss much of a degenerate level's lowering, which matters most in small radicals of heavy metals. Adiabatic values and thresholds are for 0 K, with the same unscaled zero-point energies. Vertical ones have none. An affinity is positive where the anion lies below the neutral.", "neutrals_whose_search_was_refined_in_PBE0-D3(BJ)_in_dft": ["Rh(CO)2(NO)", "CO", "Rh(CO)2", "NO"]}, "checks_against_measurements": ["On 24 measured vertical ionisation energies of transition metals' compounds (d⁰ and d¹⁰ halides and oxides, metallocenes and two carbonyls), ωB97M-V is off by a mean of 0.22 eV (2.3%), which passes the limit of 5% that was set beforehand, as do its trends. It had no case like this one, so this counts as unchecked.", "On 23 measured adiabatic ionisation energies of transition metals' compounds (small oxides, carbonyls, Cp compounds and three monofluorides), ωB97M-V is off by a mean of 0.22 eV (2.9%), which passes the limit of 5% that was set beforehand, as do its trends. It had no case like this one, so this counts as unchecked.", "On 36 measured adiabatic electron affinities of transition metals' compounds (mostly oxides and carbonyls, with only two halides), ωB97M-V is off by a mean of 0.20 eV (9.8%), which passes the limit of 12% that was set beforehand, as do its trends. It had no case like this one, so this counts as unchecked.", "On 14 measured vertical detachment energies (two thirds of them of metal halides' closed-shell anions), ωB97M-V is off by a mean of 0.13 eV (2.7%), but that is too few to judge. It gave no value for 1 more. Its mean signed error is -2.0%, and its largest is 0.22 eV. Its differences between related molecules are 17% off, and 5 of the 5 that are clearly not zero have the right sign. The other methods' mean errors are PBE0-D3(BJ) 11.1% on 14, r²SCAN-D4 15.0% on 14, B2GP-PLYP-D3(BJ) 5.4% on 14, CCSD(T) 1.2% on 14.", "On 16 measured thresholds of dissociative ionisation (of halomethanes, three hydrides and three carbonyls), ωB97M-V is off by a mean of 0.25 eV (2.1%), which passes the limit of 3% that was set beforehand, as do its trends. It had no case like this one, so this counts as unchecked.", "Vertical affinities and the other thresholds have no check of their own."], "check_of_the_search": "120 of these molecules, of up to 25 atoms, were drawn at random and calculated again from other starts, with twice the search. Of 63 main-group ones, 59 kept their ionisation energies and adiabatic affinity within 0.05 eV (about 0.5% of an ionisation energy), and in 1 a value changed by over 0.2 eV or only one search found the ion. Of 57 with a transition metal, 54 kept their ionisation energies and adiabatic affinity within 0.05 eV (about 0.5% of an ionisation energy), and in none a value changed by over 0.2 eV or only one search found the ion.", "check_in_a_second_code": "Psi4 1.11 repeated ωB97M-V's single points for 56 small molecules drawn at random, from its own first guess and with no search for the electronic state. Of 99 adiabatic ionisation energies and affinities, 88 agree within 0.02 eV (about 0.2% of an ionisation energy, or 1% of an affinity), and 9 differ by over 0.1 eV. In 8 of those Psi4's total energies are the higher, as they would be if it stopped in a higher state. The median difference is 0.3 meV. ", "doubts": ["Some of these results are doubtful; see the notes after them."], "ionisation": {"vertical_ionisation_energy": {"eV": {"ωB97M-V": 8.6, "PBE0-D3(BJ)": 8.74, "r²SCAN-D4": 8.9, "B2GP-PLYP-D3(BJ)": 9.47, "CCSD(T)": 8.9}, "agreement": "They agree on its sign, and span 0.87 eV (10% of ωB97M-V's).", "of_which_eV": {"spin–orbit": -0.01}}, "adiabatic_ionisation_energy": {"eV": {"ωB97M-V": 7.91, "PBE0-D3(BJ)": 8.17, "r²SCAN-D4": 8.43, "B2GP-PLYP-D3(BJ)": 8.76, "CCSD(T)": 8.43}, "agreement": "They agree on its sign, and span 0.85 eV (11% of ωB97M-V's).", "of_which_eV": {"zero-point": 0.01, "spin–orbit": 0.0}}, "the_ion's_relaxation_from_the_neutral's_structure_in_ωB97M-V_eV": -0.72, "the_orbital_that_is_emptied_in_ωB97M-V": {"percent_on": {"Rh 4d": 81, "Rh 5s": 14}, "rms_radius_Å": 1.2, "without_that_electron_it_is_a": "doublet"}}, "attachment": {"vertical_electron_affinity": {"eV": {"ωB97M-V": 1.56, "PBE0-D3(BJ)": 1.7, "r²SCAN-D4": 1.75, "B2GP-PLYP-D3(BJ)": 1.25, "CCSD(T)": 1.44}, "agreement": "They agree on its sign, and span 0.50 eV (32% of ωB97M-V's).", "of_which_eV": {"spin–orbit": 0.0}}, "adiabatic_electron_affinity": {"eV": {"ωB97M-V": 1.85, "PBE0-D3(BJ)": 2.01, "r²SCAN-D4": 2.1, "B2GP-PLYP-D3(BJ)": 1.54, "CCSD(T)": 1.74}, "agreement": "They agree on its sign, and span 0.56 eV (30% of ωB97M-V's).", "of_which_eV": {"zero-point": 0.02, "spin–orbit": 0.0}}, "anion's_vertical_detachment_energy": {"eV": {"ωB97M-V": 2.16, "PBE0-D3(BJ)": 2.27, "r²SCAN-D4": 2.27, "B2GP-PLYP-D3(BJ)": 1.93, "CCSD(T)": 1.96}, "agreement": "They agree on its sign, and span 0.34 eV (16% of ωB97M-V's).", "of_which_eV": {"spin–orbit": 0.0}}, "the_ion's_relaxation_from_the_neutral's_structure_in_ωB97M-V_eV": -0.27, "the_extra_electron's_orbital_in_the_relaxed_anion_in_ωB97M-V": {"percent_on": {"N 2p": 46, "O 2p": 35, "C 2p": 12}, "rms_radius_Å": 2.0, "without_that_electron_it_is_a": "singlet"}}, "breaking": {"a_threshold_is": "The least energy that an electron has to bring, for two parts at rest in their lowest forms. An ion can appear later than that, since no barrier or rate of breaking is calculated, and attachment happens only at the molecule's resonances, which aren't calculated either. A negative threshold means that the step gives out energy. To break a bond into neutrals or an ion pair, an electron usually has to excite the molecule first, which can take several eV more than the energy given. Only the breaks that are listed were calculated, and another, such as one within a ligand or the loss of H2 or HX, may need less.", "breaks": [{"parts": [{"species": "Rh(CO)(NO)", "name": "carbonyl(nitrosyl)rhodium", "spins": {"Rh(CO)(NO)": "singlet", "Rh(CO)(NO)⁺": "doublet", "Rh(CO)(NO)⁻": "doublet"}, "in_ωB97M-V_eV": {"adiabatic ionisation energy": 8.1, "adiabatic electron affinity": 1.16}}, {"species": "CO", "name": "carbon monoxide", "spins": {"CO": "singlet", "CO⁺": "doublet"}, "in_ωB97M-V_eV": {"adiabatic ionisation energy": 14.21}, "notes": ["No form of CO⁻ was found that holds its electron and lies less than 1 eV above CO, in ωB97X-D3(BJ) and without zero-point energy."]}], "thresholds": [{"bond dissociation energy at 0 K": "Rh(CO)2(NO) → Rh(CO)(NO) + CO", "eV": {"ωB97M-V": 1.06, "PBE0-D3(BJ)": 1.24, "r²SCAN-D4": 1.34, "B2GP-PLYP-D3(BJ)": 1.03, "CCSD(T)": 1.06}, "agreement": "They agree on its sign, and span 0.31 eV (29% of ωB97M-V's).", "of_which_eV": {"zero-point": -0.07, "spin–orbit": 0.0}}, {"dissociative ionisation": "e⁻ + Rh(CO)2(NO) → Rh(CO)(NO)⁺ + CO + 2 e⁻", "eV": {"ωB97M-V": 9.16, "PBE0-D3(BJ)": 9.57, "r²SCAN-D4": 9.86, "B2GP-PLYP-D3(BJ)": 10.46, "CCSD(T)": 9.74}, "agreement": "They agree on its sign, and span 1.30 eV (14% of ωB97M-V's).", "of_which_eV": {"zero-point": -0.09, "spin–orbit": -0.01}, "dissociation_energy_of_Rh(CO)2(NO)⁺_into_these_in_ωB97M-V_eV": 1.25}, {"dissociative ionisation": "e⁻ + Rh(CO)2(NO) → Rh(CO)(NO) + CO⁺ + 2 e⁻", "eV": {"ωB97M-V": 15.27, "PBE0-D3(BJ)": 15.21, "r²SCAN-D4": 15.17, "B2GP-PLYP-D3(BJ)": 15.06, "CCSD(T)": 15.06}, "agreement": "They agree on its sign, and span 0.21 eV (1% of ωB97M-V's).", "of_which_eV": {"zero-point": -0.06, "spin–orbit": 0.0}, "dissociation_energy_of_Rh(CO)2(NO)⁺_into_these_in_ωB97M-V_eV": 7.37}, {"dissociative attachment": "e⁻ + Rh(CO)2(NO) → Rh(CO)(NO)⁻ + CO", "eV": {"ωB97M-V": -0.1, "PBE0-D3(BJ)": 0.01, "r²SCAN-D4": 0.05, "B2GP-PLYP-D3(BJ)": 0.61, "CCSD(T)": 0.11}, "agreement": "They disagree on its sign, and span 0.71 eV (710% of ωB97M-V's).", "of_which_eV": {"zero-point": -0.12, "spin–orbit": -0.01}, "dissociation_energy_of_Rh(CO)2(NO)⁻_into_these_in_ωB97M-V_eV": 1.76}, {"ion pair": "e⁻ + Rh(CO)2(NO) → Rh(CO)(NO)⁻ + CO⁺ + e⁻", "eV": {"ωB97M-V": 14.12, "PBE0-D3(BJ)": 13.99, "r²SCAN-D4": 13.89, "B2GP-PLYP-D3(BJ)": 14.64, "CCSD(T)": 14.1}, "agreement": "They agree on its sign, and span 0.75 eV (5% of ωB97M-V's).", "of_which_eV": {"zero-point": -0.11, "spin–orbit": -0.01}}]}, {"parts": [{"species": "Rh(CO)2", "name": "dicarbonylrhodium", "spins": {"Rh(CO)2": "doublet", "Rh(CO)2⁺": "singlet", "Rh(CO)2⁻": "singlet"}, "in_ωB97M-V_eV": {"adiabatic ionisation energy": 7.66, "adiabatic electron affinity": 1.82}}, {"species": "NO", "name": "nitric oxide", "spins": {"NO": "doublet", "NO⁺": "singlet", "NO⁻": "triplet"}, "in_ωB97M-V_eV": {"adiabatic ionisation energy": 9.35, "adiabatic electron affinity": 0.11}}], "thresholds": [{"bond dissociation energy at 0 K": "Rh(CO)2(NO) → Rh(CO)2 + NO", "eV": {"ωB97M-V": 1.58, "PBE0-D3(BJ)": 1.87, "r²SCAN-D4": 2.32, "B2GP-PLYP-D3(BJ)": 2.2, "CCSD(T)": 2.1}, "agreement": "They agree on its sign, and span 0.74 eV (47% of ωB97M-V's).", "of_which_eV": {"zero-point": -0.08, "spin–orbit": 0.0}}, {"dissociative ionisation": "e⁻ + Rh(CO)2(NO) → Rh(CO)2⁺ + NO + 2 e⁻", "eV": {"ωB97M-V": 9.24, "PBE0-D3(BJ)": 9.73, "r²SCAN-D4": 10.33, "B2GP-PLYP-D3(BJ)": 10.18, "CCSD(T)": 9.88}, "agreement": "They agree on its sign, and span 1.09 eV (12% of ωB97M-V's).", "of_which_eV": {"zero-point": -0.04, "spin–orbit": 0.0}, "dissociation_energy_of_Rh(CO)2(NO)⁺_into_these_in_ωB97M-V_eV": 1.33}, {"dissociative ionisation": "e⁻ + Rh(CO)2(NO) → Rh(CO)2 + NO⁺ + 2 e⁻", "eV": {"ωB97M-V": 10.93, "PBE0-D3(BJ)": 11.44, "r²SCAN-D4": 11.91, "B2GP-PLYP-D3(BJ)": 11.54, "CCSD(T)": 11.3}, "agreement": "They agree on its sign, and span 0.98 eV (9% of ωB97M-V's).", "of_which_eV": {"zero-point": -0.05, "spin–orbit": 0.0}, "dissociation_energy_of_Rh(CO)2(NO)⁺_into_these_in_ωB97M-V_eV": 3.02}, {"dissociative attachment": "e⁻ + Rh(CO)2(NO) → Rh(CO)2⁻ + NO", "eV": {"ωB97M-V": -0.23, "PBE0-D3(BJ)": -0.14, "r²SCAN-D4": 0.1, "B2GP-PLYP-D3(BJ)": -0.32, "CCSD(T)": -0.13}, "agreement": "They disagree on its sign, and span 0.42 eV (183% of ωB97M-V's).", "of_which_eV": {"zero-point": -0.09, "spin–orbit": 0.0}, "dissociation_energy_of_Rh(CO)2(NO)⁻_into_these_in_ωB97M-V_eV": 1.62}, {"dissociative attachment": "e⁻ + Rh(CO)2(NO) → Rh(CO)2 + NO⁻", "eV": {"ωB97M-V": 1.48, "PBE0-D3(BJ)": 1.67, "r²SCAN-D4": 2.03, "B2GP-PLYP-D3(BJ)": 2.14, "CCSD(T)": 2.09}, "agreement": "They agree on its sign, and span 0.66 eV (45% of ωB97M-V's).", "of_which_eV": {"zero-point": -0.12, "spin–orbit": 0.0}, "dissociation_energy_of_Rh(CO)2(NO)⁻_into_these_in_ωB97M-V_eV": 3.33}, {"ion pair": "e⁻ + Rh(CO)2(NO) → Rh(CO)2⁻ + NO⁺ + e⁻", "eV": {"ωB97M-V": 9.12, "PBE0-D3(BJ)": 9.43, "r²SCAN-D4": 9.69, "B2GP-PLYP-D3(BJ)": 9.01, "CCSD(T)": 9.07}, "agreement": "They agree on its sign, and span 0.68 eV (7% of ωB97M-V's).", "of_which_eV": {"zero-point": -0.06, "spin–orbit": 0.0}}]}], "notes": ["In ωB97M-V the lowest dissociative ionisation here is e⁻ + Rh(CO)2(NO) → Rh(CO)(NO)⁺ + CO + 2 e⁻, at 9.16 eV. Another is lower in B2GP-PLYP-D3(BJ).", "In ωB97M-V the lowest dissociative attachment here is e⁻ + Rh(CO)2(NO) → Rh(CO)2⁻ + NO, at -0.23 eV. Another is lower in r²SCAN-D4."]}, "structures": [{"species": "Rh(CO)2(NO)", "spin": "singlet", "in_ωB97X-D3(BJ)": {"parts": [{"part": "Rh", "count": 1, "Hirshfeld_charge_e": 0.14}, {"part": "CO", "count": 1, "distances_Å": {"Rh–C": 1.942}, "Hirshfeld_charge_e": -0.04}, {"part": "CO", "count": 1, "distances_Å": {"Rh–C": 1.954}, "Hirshfeld_charge_e": -0.03}, {"part": "NO", "count": 1, "distances_Å": {"Rh–N": 1.766}, "Hirshfeld_charge_e": -0.07}], "angles_degrees": {"C–Rh–C": [101], "C–Rh–N": [127, 132]}, "zero_point_energy_eV": 0.621, "harmonic_wavenumbers_cm⁻¹": "23i 16 72 210 277 290 374 382 410 486 566 659 1939 2144 2197", "atoms_Å": "Rh 0.000 0.000 0.000; C -1.417 -0.774 -1.078; O -2.203 -1.223 -1.761; C -0.886 0.164 1.734; O -1.349 0.287 2.761; N 1.630 0.431 -0.528; O 2.673 0.696 -0.922"}}, {"species": "Rh(CO)2(NO)⁺", "spin": "doublet", "⟨S²⟩_in_ωB97M-V": 0.77, "starts_relaxed": {"by the learned potential": 18, "by DFT": 7}, "in_ωB97X-D3(BJ)": {"parts": [{"part": "Rh", "count": 1, "Hirshfeld_charge_e": 0.44, "Hirshfeld_spin": 0.15}, {"part": "CO", "count": 1, "distances_Å": {"Rh–C": 1.863}, "Hirshfeld_charge_e": 0.14, "Hirshfeld_spin": 0.02}, {"part": "CO", "count": 1, "distances_Å": {"Rh–C": 1.987}, "Hirshfeld_charge_e": 0.19, "Hirshfeld_spin": 0.04}, {"part": "NO", "count": 1, "distances_Å": {"Rh–N": 1.939}, "Hirshfeld_charge_e": 0.23, "Hirshfeld_spin": 0.79}], "angles_degrees": {"C–Rh–C": [90], "C–Rh–N": [95, 175]}, "zero_point_energy_eV": 0.628, "harmonic_wavenumbers_cm⁻¹": "55 89 92 168 270 290 355 369 378 439 474 550 2052 2254 2303", "atoms_Å": "Rh 0.000 0.000 0.000; C -1.125 -0.604 -1.357; O -1.792 -0.967 -2.185; C -1.496 -0.134 1.301; O -2.357 -0.220 2.009; N 1.557 0.182 -1.141; O 2.004 0.079 -2.171"}}, {"species": "Rh(CO)2(NO)⁻", "spin": "doublet", "⟨S²⟩_in_ωB97M-V": 0.88, "starts_relaxed": {"by the learned potential": 18, "by DFT": 7}, "in_ωB97X-D3(BJ)": {"parts": [{"part": "Rh", "count": 1, "Hirshfeld_charge_e": -0.01, "Hirshfeld_spin": -0.2}, {"part": "CO", "count": 2, "distances_Å": {"Rh–C": 1.868}, "Hirshfeld_charge_e": -0.28, "Hirshfeld_spin": 0.06}, {"part": "NO", "count": 1, "distances_Å": {"Rh–N": 1.859}, "Hirshfeld_charge_e": -0.43, "Hirshfeld_spin": 1.09}], "angles_degrees": {"C–Rh–C": [97], "C–Rh–N": [131]}, "zero_point_energy_eV": 0.598, "harmonic_wavenumbers_cm⁻¹": "38 59 72 223 288 297 397 483 483 491 536 569 1697 1972 2044", "atoms_Å": "Rh 0.000 0.000 0.000; C -1.422 -0.814 -0.895; O -2.344 -1.314 -1.385; C -0.839 0.165 1.660; O -1.421 0.235 2.658; N 1.699 0.489 -0.575; O 2.792 0.803 -0.945"}}], "notes_on_the_results": {"doubts": ["ωB97M-V is 0.64 eV from CCSD(T) for e⁻ + Rh(CO)2(NO) → Rh(CO)2⁺ + NO + 2 e⁻ (and over 0.35 eV for the adiabatic ionisation energy and 4 more thresholds), so the main value is unsure.", "CCSD(T) is unsure, since its triples move it by 0.83 eV for e⁻ + Rh(CO)2(NO) → Rh(CO)2⁺ + NO + 2 e⁻ (and over 0.6 eV for the adiabatic ionisation energy and 2 more thresholds).", "The double hybrid lies 0.60 eV outside the other functionals' range for e⁻ + Rh(CO)2(NO) → Rh(CO)(NO)⁺ + CO + 2 e⁻. Either side may be wrong, as where one determinant describes a species badly.", "In the reference determinant of CCSD(T), Rh(CO)2(NO)⁻ is a mixture of spins (⟨S²⟩ is 1.09, against 0.75 for a pure doublet), which makes CCSD(T) and B2GP-PLYP-D3(BJ) less sure.", "In the reference determinant of CCSD(T), Rh(CO)(NO)⁺ is a mixture of spins (⟨S²⟩ is 1.24, against 0.75 for a pure doublet), which makes CCSD(T) and B2GP-PLYP-D3(BJ) less sure.", "In ωB97M-V, Rh(CO)(NO)⁻ is a mixture of spins (⟨S²⟩ is 0.96, against 0.75 for a pure doublet), and no energy is corrected for that.", "The methods disagree on the spin of Rh(CO)2⁺: the triplet is lower in ωB97M-V, by up to 0.08 eV. The relaxed Rh(CO)2⁺ is taken as the singlet in every method.", "In the reference determinant of CCSD(T), Rh(CO)2(NO)⁺ at the neutral's structure is a mixture of spins (⟨S²⟩ is 1.02, against 0.75 for a pure doublet), which makes CCSD(T) and B2GP-PLYP-D3(BJ) less sure.", "In the reference determinant of CCSD(T), Rh(CO)2(NO)⁻ at the neutral's structure is a mixture of spins (⟨S²⟩ is 0.93, against 0.75 for a pure doublet), which makes CCSD(T) and B2GP-PLYP-D3(BJ) less sure."]}, "run_times": ["ωB97X-D3(BJ) relaxations of a neutral species, with its vibrations, and its single points in four functionals and with spin–orbit coupling, and its ions at that structure, its Hartree–Fock orbitals and its dipole in small fields, in PySCF (7 atoms): 642 s on 8 vCPUs (AMD EPYC).", "CCSD(T) in a quadruple-zeta basis, in PySCF, 6 runs (7 atoms): 525 to 2,732 s each on 32 vCPUs (AMD EPYC).", "search over the ions' shapes, conformers and spins, with the learned potential OrbMol-v2, 3 runs (5 to 7 atoms): 29 to 38 s each on 4 vCPUs (AMD EPYC).", "ωB97X-D3(BJ) relaxations of a cation, with its vibrations, and its single points in four functionals and with spin–orbit coupling, in PySCF (7 atoms): 966 s on 8 vCPUs (AMD EPYC).", "ωB97X-D3(BJ) relaxations of an anion, with its vibrations, and its single points in four functionals and with spin–orbit coupling, in PySCF (7 atoms): 906 s on 8 vCPUs (Intel Xeon).", "search over shapes, conformers and spins, with the learned potential OrbMol-v2 (5 atoms): 25 s on 4 vCPUs (AMD EPYC).", "ωB97X-D3(BJ) relaxations of a neutral species, with its vibrations, and its single points in four functionals and with spin–orbit coupling, and its ions at that structure, its Hartree–Fock orbitals and its dipole in small fields, in PySCF, 4 runs (2 to 5 atoms): 21 to 1,090 s each on 4 vCPUs (AMD EPYC).", "CCSD(T) in a quadruple-zeta basis, in PySCF, 12 runs (5 atoms): 136 to 1,103 s each on 16 vCPUs (AMD EPYC, Intel Xeon).", "ωB97X-D3(BJ) relaxations of a cation, with its vibrations, and its single points in four functionals and with spin–orbit coupling, in PySCF, 4 runs (2 to 5 atoms): 20 to 1,330 s each on 4 vCPUs (AMD EPYC).", "ωB97X-D3(BJ) relaxations of an anion, with its vibrations, and its single points in four functionals and with spin–orbit coupling, in PySCF, 3 runs (2 to 5 atoms): 55 to 1,491 s each on 4 vCPUs (AMD EPYC).", "CCSD(T) in a quadruple-zeta basis, in PySCF, 5 runs (2 atoms): 7 to 22 s each on 4 vCPUs (AMD EPYC).", "ωB97X-D3(BJ) relaxations of an anion, in PySCF (2 atoms): 14 s on 4 vCPUs (AMD EPYC)."]}